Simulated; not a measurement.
{"formula": "Ho5Ir3", "space_group": "P6_3/mcm", "property": "Bader charges", "method": {"name": "r²SCAN, with Bader's analysis of the density", "program": "our DFT code", "known_error": "In our tests on ten compounds of lanthanides with 4f in the core, our DFT code's charge on the lanthanide was 0.03 to 0.08 e higher than VASP's, and no other element's differed by more."}, "notes": ["A Bader charge is not an oxidation state: in a salt it's usually smaller, and in an alloy it also counts how the atoms share the space.", "Our own script averages the atoms' charges, and gives any maximum of the density on a bond between two like atoms of a non-metal or metalloid to those atoms.", "Electrons between the atoms, as in an electride, count as an atom's unless the density has a maximum there.", "The values leave out spin–orbit coupling.", "The remaining notes are on the crystal's structure and ground state.", "A real form can lie above another if it is made at high pressure or temperature. DFT can also misrank two forms, as r²SCAN puts rutile above anatase, and hcp Co above bcc.", "Ho is calculated as trivalent, with its 4f electrons held in the core, so their moment and levels are left out. Its PAW file is pslibrary's, regenerated with an added f projector that was set by agreement with VASP.", "The ground state's values with spin–orbit coupling are our DFT code's without it, plus the changes that VASP finds in r²SCAN, since our DFT code can't add it with our PAW files that hold 4f electrons in the core."], "structure": {"cell": {"a": 8.235, "c": 6.161}, "sites": [["Ho", "4d", "1/3", "2/3", 0], ["Ho", "6g", 0.2631, 0, 0.25], ["Ir", "6g", 0.6122, 0, 0.25]], "relaxed_in": "r²SCAN", "starting_structure": "a calculated one from the Materials Project"}, "values": {"mean_charges_e": {"Ho": 1.4, "Ir": -2.33}, "mean_basin_volumes_Å3": {"Ho": 17.4, "Ir": 31.2}}, "ground_state": {"method": "r²SCAN", "program": "our DFT code", "energy_above_hull_meV_per_atom": 47, "magnetic_order_without_4f_moments": "none"}, "notes_on_the_results": {"notes": ["The remaining notes are on the crystal's structure and ground state.", "The crystal lies 47 meV per atom above another structure of this formula, one from the Materials Project in space group P4/ncc."]}, "run_times": {"this_property": ["Our DFT code, r²SCAN single point with Bader charges (16 atoms, 288 k-points): 64 s on 4 vCPUs (Intel Xeon)."]}}